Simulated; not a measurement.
{"formula": "TlLuS2", "space_group": "P6_3/mmc", "property": "Bader charges", "method": {"name": "r²SCAN+rVV10, with Bader's analysis of the density", "program": "our DFT code", "known_error": "In our tests on over 100 crystals, our DFT code's and VASP's mean charges of an element differed by 0.01 e in the median, and by about 0.3 e at most, in perchlorates, where our DFT code's match a calculation with all the electrons."}, "notes": ["A Bader charge is not an oxidation state: in a salt it's usually smaller, and in an alloy it also counts how the atoms share the space.", "Our own script averages the atoms' charges, and gives any maximum of the density on a bond between two like atoms of a non-metal or metalloid to those atoms.", "The values leave out spin–orbit coupling.", "The remaining notes are on the crystal's structure and ground state.", "The gap in r²SCAN+rVV10 is typically 20 to 30% too narrow, by our tests.", "With spin–orbit coupling a gap in r²SCAN+rVV10 is usually too narrow, so it needn't be nearer the real one than the gap without."], "values": {"mean_charges_e": {"Tl": 0.62, "Lu": 1.98, "S": -1.3}, "mean_basin_volumes_Å3": {"Tl": 28.5, "Lu": 13.7, "S": 27.9}}, "structure": {"cell": {"a": 3.889, "c": 14.977}, "sites": [["Tl", "2c", "1/3", "2/3", 0.25], ["Lu", "2a", 0, 0, 0], ["S", "4f", "1/3", "2/3", 0.5981]], "relaxed_in": "r²SCAN+rVV10", "starting_structure": "a calculated one from the Alexandria database"}, "ground_state": {"method": "r²SCAN+rVV10", "program": "our DFT code", "energy_above_hull_meV_per_atom": 0, "magnetic_order": "none"}, "run_times": {"this_property": ["Our DFT code, r²SCAN+rVV10 single point with Bader charges (8 atoms, 300 k-points): 20 s on 4 vCPUs (Intel Xeon)."]}}